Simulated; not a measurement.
{"formula": "TiS3", "space_group": "P2_1/m", "property": "shifts of the vibrations at Γ with pressure", "method": {"name": "harmonic modes at Γ, from force constants by displacements in r²SCAN+rVV10, in cells with 2% less and more volume, with the shape and atoms relaxed", "program": "The DFT code, with our own scripts for the modes and their slopes", "known_error": "In our tests on 14 insulators without moments, half of 62 measured slopes, all under 10 cm⁻¹ per GPa, were met within 0.4, and nine in ten within 1.1."}, "notes": ["A Grüneisen parameter is −d ln ν/d ln V, and a slope is that times the frequency over the bulk modulus, both at zero pressure and 0 K.", "In our tests, two codes' Grüneisen parameters differed by up to 0.15 for lines above 170 cm⁻¹, and mostly by up to 0.4 for those from 90 to 150, and none under 90 was compared. For a line near 90 cm⁻¹ that pressure softens fast, they were −5.9 and −4.4.", "Polar modes are taken at their transverse frequencies.", "The cell's angles change too, so the axes' changes needn't add up to the volume's."], "caution": "The crystal's structure or ground state is in some doubt; see the notes after the results.", "structure": {"cell": {"a": 4.996, "b": 3.403, "c": 8.818, "beta": 97.44}, "sites": [["Ti", "2e", 0.2155, 0.25, 0.3476], ["S", "2e", 0.0293, 0.25, 0.822], ["S", "2e", 0.6227, 0.25, 0.8254], ["S", "2e", 0.7381, 0.25, 0.4498]], "relaxed_in": "r²SCAN+rVV10", "starting_structure": "a measured one from the Crystallography Open Database"}, "values": {"highest_mode_slope_cm-1_per_GPa": -0.4, "highest_mode_gruneisen_parameter": -0.03, "least_gruneisen_parameter_of_modes_from_50_cm-1": -0.05, "modes": [{"frequency_cm-1": 85, "symmetry": "Au", "allowed_in": "infrared", "gruneisen_parameter": 1.8, "slope_cm-1_per_GPa": 4.0, "kinetic_energy_and_motion": "S 100%; turns S₂ groups"}, {"frequency_cm-1": 87, "symmetry": "Ag", "allowed_in": "Raman", "gruneisen_parameter": 1.3, "slope_cm-1_per_GPa": 2.9, "kinetic_energy_and_motion": "S 88%; shifts S₂ groups"}, {"frequency_cm-1": 93, "symmetry": "Bg", "allowed_in": "Raman", "gruneisen_parameter": 1.6, "slope_cm-1_per_GPa": 3.8, "kinetic_energy_and_motion": "S 100%; turns S₂ groups"}, {"frequency_cm-1": 105, "symmetry": "Bu", "allowed_in": "infrared", "gruneisen_parameter": 1.1, "slope_cm-1_per_GPa": 3.1, "kinetic_energy_and_motion": "S 93%; turns S₂ groups"}, {"frequency_cm-1": 119, "symmetry": "Bg", "allowed_in": "Raman", "gruneisen_parameter": 1.3, "slope_cm-1_per_GPa": 3.9, "kinetic_energy_and_motion": "S 70%, Ti 30%; shifts S₂ groups"}, {"frequency_cm-1": 127, "symmetry": "Ag", "allowed_in": "Raman", "gruneisen_parameter": 1.9, "slope_cm-1_per_GPa": 6.0, "kinetic_energy_and_motion": "S 64%, Ti 36%; turns S₂ groups"}, {"frequency_cm-1": 178, "symmetry": "Ag", "allowed_in": "Raman", "gruneisen_parameter": 1.68, "slope_cm-1_per_GPa": 7.6, "kinetic_energy_and_motion": "S 71%, Ti 29%; shifts S₂ groups"}, {"frequency_cm-1": 207, "symmetry": "Bu", "allowed_in": "infrared", "gruneisen_parameter": 1.36, "slope_cm-1_per_GPa": 7.2, "kinetic_energy_and_motion": "S 99%; stretches Ti–S"}, {"frequency_cm-1": 215, "symmetry": "Au", "allowed_in": "infrared", "gruneisen_parameter": 0.46, "slope_cm-1_per_GPa": 2.5, "kinetic_energy_and_motion": "S 99%"}, {"frequency_cm-1": 223, "symmetry": "Bg", "allowed_in": "Raman", "gruneisen_parameter": 0.14, "slope_cm-1_per_GPa": 0.8, "kinetic_energy_and_motion": "S 98%"}, {"frequency_cm-1": 269, "symmetry": "Bg", "allowed_in": "Raman", "gruneisen_parameter": 0.79, "slope_cm-1_per_GPa": 5.4, "kinetic_energy_and_motion": "Ti 68%, S 32%; stretches Ti–S"}, {"frequency_cm-1": 275, "symmetry": "Au", "allowed_in": "infrared", "gruneisen_parameter": 0.69, "slope_cm-1_per_GPa": 4.8, "kinetic_energy_and_motion": "Ti 66%, S 34%; stretches Ti–S"}, {"frequency_cm-1": 298, "symmetry": "Ag", "allowed_in": "Raman", "gruneisen_parameter": 0.68, "slope_cm-1_per_GPa": 5.1, "kinetic_energy_and_motion": "S 95%"}, {"frequency_cm-1": 300, "symmetry": "Bu", "allowed_in": "infrared", "gruneisen_parameter": 0.34, "slope_cm-1_per_GPa": 2.6, "kinetic_energy_and_motion": "S 85%"}, {"frequency_cm-1": 304, "symmetry": "Ag", "allowed_in": "Raman", "gruneisen_parameter": 0.59, "slope_cm-1_per_GPa": 4.5, "kinetic_energy_and_motion": "S 67%, Ti 33%; stretches Ti–S"}, {"frequency_cm-1": 308, "symmetry": "Ag", "allowed_in": "Raman", "gruneisen_parameter": 0.82, "slope_cm-1_per_GPa": 6.4, "kinetic_energy_and_motion": "S 68%, Ti 32%; stretches Ti–S"}, {"frequency_cm-1": 329, "symmetry": "Bu", "allowed_in": "infrared", "gruneisen_parameter": 0.85, "slope_cm-1_per_GPa": 7.0, "kinetic_energy_and_motion": "Ti 58%, S 42%; stretches Ti–S"}, {"frequency_cm-1": 371, "symmetry": "Ag", "allowed_in": "Raman", "gruneisen_parameter": 0.44, "slope_cm-1_per_GPa": 4.1, "kinetic_energy_and_motion": "S 50%, Ti 50%; stretches Ti–S"}, {"frequency_cm-1": 402, "symmetry": "Bu", "allowed_in": "infrared", "gruneisen_parameter": 0.36, "slope_cm-1_per_GPa": 3.7, "kinetic_energy_and_motion": "Ti 50%, S 50%; stretches Ti–S"}, {"frequency_cm-1": 564, "symmetry": "Bu", "allowed_in": "infrared", "gruneisen_parameter": -0.05, "slope_cm-1_per_GPa": -0.8, "kinetic_energy_and_motion": "S 98%; stretches S–S"}, {"frequency_cm-1": 569, "symmetry": "Ag", "allowed_in": "Raman", "gruneisen_parameter": -0.03, "slope_cm-1_per_GPa": -0.4, "kinetic_energy_and_motion": "S 98%; stretches S–S"}], "bulk_modulus_GPa": 39, "percent_change_of_axes_for_1_percent_of_volume": {"a": 0.27, "b": 0.13, "c": 0.6}}, "measured": ["The measured highest Raman-active phonon that isn't an LO mode is 556 cm⁻¹, at room temperature, by Raman spectroscopy, on whiskers (Wu et al., Nature Communications, 2016).", "A measured frequency includes anharmonicity, which a harmonic one leaves out, and a mode that the measurement doesn't see can lie higher."], "ground_state": {"method": "r²SCAN+rVV10", "program": "dft", "energy_above_hull_meV_per_atom": 0, "magnetic_order": "none"}, "notes_on_the_results": {"notes": ["A separate calculation of its harmonic spectrum, by frozen waves, found no imaginary mode at its own wavevectors.", "The remaining notes are on the crystal's structure and ground state.", "Learned potentials relaxed some other structures of this formula and put them higher, and DFT didn't calculate them, so one may still be lower.", "In r²SCAN+rVV10, a gap as narrow as this crystal's is often half the real one, or less."]}, "run_times": {"this_property": ["r²SCAN+rVV10 relaxation in a fixed cell, 9 runs (8 atoms, 288 k-points): from 5 s (1 step) to 19 s (5 steps) on 16 vCPUs, summing to 91 s.", "r²SCAN+rVV10 finite-difference Γ-point phonons with their ground state, 3 runs (8 atoms, 288 k-points): 65 to 68 s each on 16 vCPUs, summing to 3.4 min.", "Together these used 78 vCPU-minutes."]}}